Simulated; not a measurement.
{"formula": "YPdPtZn", "space_group": "R3m", "property": "optical response and colour of a metal", "method": {"name": "r²SCAN", "program": "dft", "known_error": "In our tests on 21 metals, its reflectance near 633 nm missed the measured one by 4 percentage points in the median, but by 19 to 28 in copper, TiN and AuAl₂, and in an earlier test by 38 in VN."}, "notes": ["The spectrum is that of independent particles, without local fields or spin–orbit coupling. The free electrons' damping isn't calculated, but taken as 0.1 eV. The transitions between bands are smeared by 0.1 eV, and their lifetimes, which would smooth peaks and dips, are left out.", "A reflectance is a flat surface's at normal incidence, and the colour is that of its mirror reflection in daylight. They and ε are means over polarisations. The film is free-standing and has that mean ε, and the sunlight is AM1.5G. The sphere is far smaller than the wavelength, and a value for a range is a mean over photon energy.", "The lowest plasmon is taken as the first energy at which ε₁ rises through zero with an ε₂ under 2, or under 5 if that zero is sharp. The strongest peak of energy loss can lie far higher. Over 8 eV ε₁ often grazes zero, so the plasmon can be many eV wide, and another zero could have counted. Its energy hasn't been tested against measurement."], "structure": {"cell": {"a": 4.373, "c": 13.528}, "sites": [["Y", "3a", 0, 0, 0], ["Pd", "3a", 0, 0, 0.2146], ["Pt", "3a", 0, 0, 0.7834], ["Zn", "3a", 0, 0, 0.4935]], "relaxed_in": "r²SCAN", "starting_structure": "a calculated one from the Alexandria database"}, "values": {"unscreened_plasma_energy_of_free_electrons_eV": 5.06, "least_unscreened_plasma_energy_over_polarisations_eV": 3.7, "polarisation_of_plasmon_and_onset": "across c", "lowest_plasmon_eV": 12.27, "interband_onset_eV": null, "reflectance_percent": {"450 nm": 49, "550 nm": 51, "633 nm": 56, "650 nm": 57}, "permittivity_at_633_nm": {"ε1": -3.6, "ε2": 12}, "interband_ε2": {"0.5 eV": 108, "0.75 eV": 74, "1 eV": 33, "1.25 eV": 22, "1.5 eV": 13, "2 eV": 12, "3 eV": 9.7, "5 eV": 5.2}, "plasmonic_quality_−ε1/ε2_at_633_nm": 0.31, "colour_CIELAB": {"L*": 78, "a*": 2, "b*": 4, "C*": 5}, "sunlight_absorbed_by_an_opaque_piece_percent": 36, "daylight_through_a_10_nm_film_percent": 34, "width_of_hyperbolic_range_eV": 0.0, "absorption_of_a_small_sphere_in_water_um2_per_um3": {"400 to 700 nm": 21, "700 to 1350 nm": 5.3}, "mean_interband_ε2_from_800_to_2500_nm": 48}, "ground_state": {"method": "r²SCAN", "program": "dft", "energy_above_hull_meV_per_atom": 81, "magnetic_order": "none"}, "notes_on_the_results": {"notes": ["The free electrons' plasma energy is 5.06 eV (5.6 across c and 3.7 along c). The plasmon is given for light polarised across c, where the crystal conducts best. That polarisation's ε₁ first rises through zero at 8.51 eV, but with an ε₂ of 2.4 that is too damped to count as a plasmon. With such a loss a zero counts only if its width is under a fifth of its energy, and this one's width is 4.00 eV. The lowest zero that is sharp, or has little loss, is the plasmon at 12.27 eV.", "Up to 8 eV, the mean ε₂ of the transitions between bands has local peaks of 115 at 0.6 eV and 5.8 at 6.2 eV. For light polarised across c, the ε₂ of the transitions between bands is already over 1 at 0.3 eV, the lowest energy that is looked at, so no onset is given. A clear window, in which it stays under 1 just above the plasmon, is looked for only where the plasmon lies under 5 eV.", "At 633 nm, by axis, ε is −8.8 + 11i across c and 6.8 + 13i along c. Depending on the polarisation, it reflects 64% across c and 41% along c, a contrast of 24 points by the unrounded values.", "The absorption of a small sphere of it in water has no strong, clear peak between 0.5 and 5 eV, but rises to 93 μm² per μm³ by 5 eV. The sphere's plasmon needs ε₁ near −3.5 and a small ε₂.", "From 1.61 eV to 3.60 eV, ε₁ is negative for one polarisation and positive for another, and that is the widest of several such stretches. But to count as hyperbolic it has to be larger in size than ε₂ in both, and no such range is 0.05 eV wide. Within that stretch it comes nearest at 1.96 eV, where ε is −8.7 + 11i across c and 6.8 + 13i along c."]}, "run_times": {"this_property": ["r²SCAN single point with independent-particle optics (4 atoms, 800 k-points, 69 bands, k·p interpolation between the k-points): 57 s on 4 vCPUs (Intel Xeon)."]}}